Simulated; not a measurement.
{"formula": "CaWO4", "space_group": "I4_1/a", "property": "point defect", "of": {"defect": "C on O's site"}, "method": {"name": "r²SCAN supercell at one k-point, searched from several starting structures in PBEsol, corrected for its size, and set against HSE06's band edges", "program": "VASP 6.6.1, with our DFT code for the band edges and the permittivity, and pydefect 0.10.1 for the correction", "known_error": "Twenty-four acceptors' levels were 0.26 eV from measured ones on average, and mostly too deep; formation energies were 0.5 eV off for Schottky and Frenkel pairs, nearly all in halides, and a like calculation of neutral oxygen vacancies was 0.8 eV off."}, "notes": ["Charges from +4 to −2 were calculated, in a supercell of 60 atoms whose images lie 10.0 Å apart. There, at one mean-value k-point, away from Γ, VASP relaxed 21 defect structures with PBEsol, and then, with r²SCAN, the best at each charge that the defect held. A relaxation stops, often at its first step in the second functional, once it is predicted to gain under 4 meV more in the first or 8 meV in the second, and that gain is counted. One that runs out of steps may have up to 50 meV left. The size correction (after Kumagai and Oba) uses a static permittivity of 9.3 to 10.9 by axis.", "The band edges are HSE06's, by our DFT code, 5.7 eV apart. Aligned by the mean electrostatic potential, HSE06's valence-band top lies 0.70 eV below r²SCAN's, and its conduction-band bottom 0.45 eV above r²SCAN's, whose gap is 4.53 eV with the supercell's settings. These values leave out spin–orbit coupling, which narrows the ground state's gap by 0.04 eV. Unless it is said below, a deep level stays put while those edges move, so its depth changes by that edge's shift.", "The remaining notes are on the crystal's structure and ground state.", "In a wide-gap oxide of Ti, V, Nb, Ta, Mo or W, the gap in r²SCAN is typically 0 to 15% below the measured edge of absorption, by our tests."], "caution": "Some of these results are doubtful; see the notes after them.", "values": {"stable_charges": null, "transition_levels": null, "formation_energy_with_fermi_level_at_valence_band_top_eV": null, "formation_energy_with_fermi_level_in_mid_gap_eV": null}, "structure": {"origin_choice": 2, "cell": {"a": 5.243, "c": 11.342}, "sites": [["Ca", "4a", 0, 0.25, 0.125], ["W", "4b", 0, 0.25, 0.625], ["O", "16f", 0.1533, 0.0086, 0.711]], "relaxed_in": "r²SCAN", "starting_structure": "a measured one from the Crystallography Open Database"}, "ground_state": {"method": "r²SCAN", "program": "our DFT code", "energy_above_hull_meV_per_atom": 0, "magnetic_order": "none"}, "notes_on_the_results": {"notes": ["The defect's levels aren't settled, since at a charge of +4 the whole cell rearranged. Started from the same rearrangement, the perfect supercell gains nothing that matters in PBEsol, so the rearrangement is the defect's own, and reaches too far for this cell.", "The study goes on without counting those runs of the defect, so none of the numbers below is settled. As the Fermi level rises through the gap, the defect's charge goes from +4 to +3, then +2, then +1, then 0, then −1, then −2. (+4/+3) lies 1.61 eV above the valence-band top and 4.07 eV below the conduction-band bottom. (+3/+2) lies 2.05 eV above the valence-band top and 3.64 eV below the conduction-band bottom. (+2/+1) lies 2.46 eV above the valence-band top and 3.23 eV below the conduction-band bottom. (+1/0) lies 3.18 eV above the valence-band top and 2.50 eV below the conduction-band bottom. (0/−1) lies 3.50 eV above the valence-band top and 2.19 eV below the conduction-band bottom. (−1/−2) lies 3.69 eV above the valence-band top and 1.99 eV below the conduction-band bottom.", "At a charge of −2, it has 2 W at 1.84 to 2.19 Å, where O had 1 W at 1.79 Å, and lies 0.4 Å off the site. At a charge of −1, with one unpaired electron and 69% of the atoms' spin on one C and one O, it has 1 W at 1.88 Å, where O had 1 W at 1.79 Å, and lies 0.4 Å off the site. At a charge of 0, it has 1 O at 1.51 Å and 1 W at 1.93 Å, where O had 1 W at 1.79 Å, and lies 1.1 Å off the site. At a charge of +1, with one unpaired electron and 60% of the atoms' spin on one C and one W, it has 1 O at 1.38 Å, where O had 1 W at 1.79 Å (of which 1 W is now 2.05 Å away), and lies 1.2 Å off the site. At a charge of +2, it has 2 O at 1.42 to 1.51 Å, where O had 1 W at 1.79 Å (of which 1 W is now 2.04 Å away), and lies 1.5 Å off the site, and one W atom has moved 0.8 Å away from the defect's site.", "Formation energy, not settled: 4.50 eV with the Fermi level in mid-gap (−4.46 eV at the valence-band top and 0.66 eV at the conduction-band bottom), under the conditions of growth that favour the defect most, with chemical potentials, counted from the elements at 0 K, of 0.00 eV for C and −3.41 eV for O, in equilibrium with elemental C, solid WC from the Materials Project and solid Ca₃WO₆ from the Materials Project. Where the energy is below zero, the defect would form until it had moved the Fermi level.", "At a charge of 0 the defect can capture a hole from the valence-band top, which frees 3.18 eV. Its luminescence isn't settled, since its levels aren't, so these numbers are only for information. The atoms then move, by 3.0 amu^½ Å in mass-weighted distance, and give 1.06 eV to phonons, so the emission peaks at 2.13 eV. Of that relaxation, 0.40 eV is the correction for the cell's size, mostly for the ions' polarisation beyond it. The motion and its forces are only those within the cell. By the forces that set off that motion, the phonons' mean energy is 72 meV, and so the Huang–Rhys factor is 15. That makes the band 0.65 eV wide at half its height in the cold, and 0.69 eV at 300 K. The two states' parabolas cross 1.1 eV up, which is the classical barrier to capture without light. Any error in HSE06's gap passes into these energies.", "At a charge of +4 at least one starting structure didn't settle, or rearranged the whole cell, and is left out.", "These further numbers aren't settled. Another state at a charge of +4 isn't counted, since the whole cell rearranged. If it is counted, then by r²SCAN's own states, at +4, +3, +2, +1, 0, −1 and −2, (+4/+1) lies 2.50 eV above the valence-band top.", "No charge more positive than +4 was calculated, though it may reach one, so a level may be missing, and the formation energy too high. Only the nearest neighbours are listed, so longer bonds may be left out.", "The remaining notes are on the crystal's structure and ground state.", "An estimate puts this formula's other structure higher. It rests on a stored DFT result in our DFT code's r²SCAN+rVV10, shifted by a fit to the scale of our DFT code's r²SCAN. Only the shift depends on a structure that a learned potential relaxed."]}, "run_times": {"this_property": ["Our DFT code, r²SCAN single point (12 atoms, 75 k-points): 6 s on 4 vCPUs (AMD EPYC).", "Our DFT code, HSE06 single point with band energies (12 atoms, 32 k-points, bands at 1 k-point): 16 s on 16 vCPUs (AMD EPYC).", "Our DFT code, r²SCAN single point with band energies (12 atoms, 128 k-points, bands at 4 k-points): 9 s on 4 vCPUs (AMD EPYC).", "Our DFT code, r²SCAN DFPT Γ-point phonons, permittivity and Born charges with their ground state (12 atoms, 75 k-points, further k-points of its own for the field's response): 15 s on 16 vCPUs (AMD EPYC).", "pydefect, finite-size charge corrections, 26 runs: 2 to 3 s each on 4 vCPUs, summing to 54 s.", "Its runs, timed or not, include those on the perfect crystal, and any on an element, but not those behind its hull of competing phases."]}}